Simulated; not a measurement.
{"formula": "Sr6Al7O16F", "space_group": "I-42d", "property": "point defect", "of": {"defect": "F vacancy"}, "method": {"name": "DD-RSH-CAM supercell at one k-point, with the atoms held where r²SCAN left them after a search in PBEsol, and corrected for its size", "program": "VASP 6.6.1, with our DFT code for the band gap and the permittivities, and pydefect 0.10.1 for the correction", "known_error": "Seven anion vacancies' levels were 0.2 eV from measured ones on average."}, "notes": ["Charges from +1 to −1 were calculated, in a supercell of 60 atoms whose images lie 10.7 Å apart. There, at one mean-value k-point, away from Γ, VASP relaxed six defect structures with PBEsol, and then, with r²SCAN, the best at each charge that the defect held. A relaxation stops, often at its first step in the second functional, once it is predicted to gain under 4 meV more in the first or 8 meV in the second, and that gain is counted. One that runs out of steps may have up to 50 meV left. The size correction (after Kumagai and Oba) uses a static permittivity of 9.0 to 9.4 by axis.", "The remaining notes are on the crystal's structure and ground state.", "The gap in r²SCAN is typically 20 to 30% too narrow, by our tests."], "caution": "Some of these results are doubtful; see the notes after them.", "structure": {"cell": {"a": 12.376, "c": 12.187}, "sites": [["Sr", "8c", 0, 0, 0.2993], ["Sr", "8d", 0.1057, 0.25, 0.125], ["Sr", "8d", 0.6403, 0.25, 0.125], ["Al", "4a", 0, 0, 0], ["Al", "8d", 0.3731, 0.25, 0.125], ["Al", "16e", 0.0163, 0.7301, 0.392], ["O", "16e", 0.0378, 0.2021, 0.7262], ["O", "16e", 0.048, 0.6021, 0.3373], ["O", "16e", 0.0669, 0.1907, 0.3119], ["O", "16e", 0.1474, 0.7153, 0.8309], ["F", "4b", 0, 0, 0.5]], "relaxed_in": "r²SCAN", "starting_structure": "a guess, made by putting other elements into another crystal's structure, and relaxing or resizing it with learned potentials"}, "values": {"stable_charges": null, "transition_levels": null}, "ground_state": {"method": "r²SCAN", "program": "our DFT code", "energy_above_hull_meV_per_atom": 1, "magnetic_order": "none"}, "notes_on_the_results": {"notes": ["VASP then ran DD-RSH-CAM on two of the defect's structures and on the perfect cell, with the atoms held. Those are the states that were stable in r²SCAN or might become so, and the hybrid hasn't tested any other charge. The valence-band top is the perfect cell's highest level, moved by r²SCAN's step from its k-point to the true top, and the gap of 7.7 eV is DD-RSH-CAM's by our DFT code. DD-RSH-CAM's share of exact exchange falls from 100% at short range to 38% at long range, which is the inverse of the crystal's electronic permittivity, and is half way between at 0.4 Å.", "Its levels in DD-RSH-CAM aren't settled, since at a charge of 0 a carrier has a wide orbital, which in so small a cell gains up to 0.7 eV too much by exchange with itself.", "Counting from the valence-band top, the study from r²SCAN's energies, in HSE06's gap of 5.3 eV, has (+1/0) shallow, about 0.088 eV from the conduction-band bottom by a hydrogen-like model.", "These further numbers aren't settled. By DD-RSH-CAM's own states, at +1 and 0, (+1/0) lies 0.66 eV below the conduction-band bottom. The energy of so spread an electron depends on the cell. At its one k-point, the perfect crystal's lowest empty level lies 0.46 eV above the conduction-band bottom, and the electron gains up to 0.69 eV by exchange with itself."]}, "run_times": {"this_property": ["Our DFT code, r²SCAN DFPT permittivity and Born charges with their ground state (60 atoms, 16 k-points, further k-points of its own for the field's response): 52 s on 16 vCPUs (Intel Xeon).", "Our DFT code, RPA@r²SCAN dielectric matrix at one q-point with its ground state (60 atoms, 1 k-point, 3,893 empty bands, 100 eV screening cutoff): 4.8 min on 16 vCPUs (Intel Xeon).", "Our DFT code, DD-RSH-CAM single point (60 atoms, 2×2×2 k-mesh): 2.7 min on 32 vCPUs (Intel Xeon).", "Our DFT code, r²SCAN single point (60 atoms, 16 k-points): 46 s on 4 vCPUs (Intel Xeon).", "Our DFT code, HSE06 single point (60 atoms, 2×2×2 k-mesh): 3.4 min on 32 vCPUs (Intel Xeon).", "Our DFT code, r²SCAN single point with band energies (60 atoms, 3×3×3 k-mesh, bands at 4 k-points): 20 s on 16 vCPUs (Intel Xeon).", "Our DFT code, r²SCAN DFPT Γ-point phonons, permittivity and Born charges with their ground state (60 atoms, 16 k-points, further k-points of its own for the field's response): 4.0 min on 16 vCPUs (Intel Xeon).", "pydefect, finite-size charge corrections, 7 runs: 3 to 4 s each on 4 vCPUs (AMD EPYC), summing to 22 s.", "Its runs, timed or not, include those on the perfect crystal, and the semilocal search for the defect's structures."]}}